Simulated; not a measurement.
{"material": "amorphous SiO₂/largely crystalline HfO₂ with an oxide layer of 75% Ca and 25% V", "family": "dipole layers between amorphous silica and largely crystalline hafnia", "design": {"dopant": "Ca", "codopant": "V", "share": 25}, "added_cations_1e14_per_cm2": {"Ca": 5.44, "V": 1.81}, "method": "Learned potentials made this structure. NEP89 quenched the two films, and PET-MAD relaxed them, and then, with every mass set to 25 u, melted the middle of the stack at 5000 K, held it at 3200 K for 4.5 ps, cooled it to 1400 K in 9 ps and then to 100 K, and relaxed it. r²SCAN at 500 eV (PAW, Γ point, dipole correction) then relaxed it for up to 12 steps, towards 0.12 eV/Å. Atoms tagged 0 stayed where the potentials put them, and those tagged 2 moved as one body. The undoped stacks' and crystalline oxides' values were calculated beforehand in the DFT code, with the same PAW files. A threshold shift is the vacuum step of a blank, which is the same stack with a layer of HfO₂, less this stack's.", "check_against_measurements": "This method missed its check: for six elements, differences between mean shifts were 0.32 V off, where 0.25 was allowed and predicting no change gives 0.44. That supports a large change's direction, and not its size. The other quantities are unchecked. No measured shift was compared for Ca. No measured shift was compared for V.", "limits": "There is no silicon channel, gate metal or fixed charge, and the layer was put at the interface by hand. The potentials have no explicit long-range electrostatics. PET-MAD's energies favour large dipoles more than r²SCAN's do, so it probably exaggerates differences between layers. The slab's free faces can set its gap. The melt's height is fixed by an assumed volume for each oxide, which the added thickness mostly repeats.", "note": "This is one small glass. Its step scatters from glass to glass by 0.6 to 1.2 V, depending on the layer, so only the mean of many is a prediction. A state's shares are as the DFT code divides it among the atoms, and another division would give other shares.", "zero_of_the_shifts": "The blank only adds HfO₂ to HfO₂, which should shift nothing, yet its vacuum step lies 0.26 ± 0.05 V from that of the stack with no layer, for an unknown cause. So the zero of these shifts is unsure by about that much, and those from the blank were mostly more negative than the measured ones.", "threshold_shift_of_all_cells_V": {"mean": -0.585, "standard_error": 0.078, "cells": 127, "mean_from_the_stack_with_no_layer": -0.326}, "r2SCAN": {"vacuum_step_hafnia_less_silica_eV": -1.251, "slab_gap_eV": 1.847, "highest_filled_state_shares": {"O": 0.94, "Si": 0.04, "Hf": 0.0, "Ca": 0.02, "V": 0.0}, "lowest_empty_state_shares": {"O": 0.27, "Si": 0.02, "Hf": 0.01, "Ca": 0.01, "V": 0.7}, "threshold_shift_V": 0.335, "largest_force_left_eV_per_angstrom": 0.491, "dopants": {"Ca": {"effective_coordination_number": 4.7, "oxygen_bond_angstrom": 2.34, "share_of_its_oxygens_on_Si": 0.64, "share_of_its_oxygens_on_Hf": 0.32}, "V": {"effective_coordination_number": 3.87, "oxygen_bond_angstrom": 1.705, "share_of_its_oxygens_on_Si": 0.5, "share_of_its_oxygens_on_Hf": 0.12}}, "Si_O_Si_bridges": 40, "oxygens_on_one_Si": 16, "O_O_bonds": 0}, "structure_from_the_learned_potentials": {"cell_angstrom": [10.5, 10.5, 30.0], "elements": "O O O O O O O O O O Si O O Si O Si O Si Si Si O O Si O Si Si O O O O O O O O O Si Si Si Si O O O O Si Si Si Si O O O O O O Si O Si Si Si O Si Si O O O Si O O O O O O O O O Hf O O Hf O O O O Hf Hf O Hf Hf O O O O O O O Hf Hf Hf O O O Hf O O O O Hf O O O O O Hf Hf O O O O Hf O O O Hf Hf O O Hf Hf O O O Hf O Hf O O Hf Hf O Hf O Hf O O O Ca O V O O O O Ca O Ca Ca O Ca O V O O Ca O", "tags": "1111110101100110011011001100011111101000000011001010110101000101010000002122121222221111211211111221122111122212122222112121221122222111112122111111111111111111111", "positions_angstrom": [[3.141, 5.372, 13.47], [5.254, 4.145, 14.991], [10.085, 4.094, 10.932], [0.566, 0.203, 11.177], [1.871, 5.127, 11.101], [7.962, 2.317, 15.385], [4.453, 9.65, 7.236], [1.405, 9.501, 14.502], [8.537, 1.467, 6.787], [8.971, 6.649, 11.362], [2.897, 6.002, 11.993], [7.376, 3.233, 5.474], [0.946, 4.693, 7.476], [3.279, 2.485, 12.656], [5.772, 0.247, 11.122], [6.876, 3.673, 9.397], [5.668, 2.308, 6.999], [5.281, 0.386, 12.659], [1.172, 3.684, 10.82], [7.638, 4.477, 6.515], [7.523, 4.704, 10.469], [6.987, 2.12, 9.853], [7.037, 1.801, 6.259], [3.736, 7.984, 9.294], [9.374, 2.234, 16.298], [10.09, 10.167, 10.077], [4.227, 7.091, 6.888], [0.634, 2.072, 7.067], [2.06, 8.692, 7.369], [5.322, 9.395, 13.318], [4.393, 3.38, 12.032], [5.676, 6.713, 13.414], [6.304, 1.262, 13.606], [10.494, 3.065, 15.563], [6.813, 6.464, 17.094], [10.15, 5.696, 7.499], [8.87, 8.212, 11.871], [1.544, 3.213, 7.805], [5.978, 0.838, 9.646], [6.539, 0.26, 5.882], [0.088, 8.867, 9.201], [5.784, 6.479, 8.864], [7.687, 3.846, 8.013], [4.573, 2.698, 8.125], [6.055, 8.044, 12.702], [4.907, 7.158, 10.065], [0.469, 8.68, 7.619], [9.09, 5.178, 6.374], [5.842, 8.016, 11.052], [5.279, 3.87, 9.039], [6.291, 1.174, 17.028], [10.352, 9.984, 6.844], [4.214, 6.071, 11.048], [7.83, 2.041, 13.686], [9.738, 0.863, 8.974], [8.18, 7.334, 17.063], [5.798, 6.813, 7.257], [9.078, 5.301, 10.478], [4.536, 1.378, 9.081], [9.944, 0.983, 7.373], [3.575, 8.362, 7.706], [8.79, 9.397, 10.783], [6.461, 5.6, 6.428], [2.916, 2.796, 14.266], [6.073, 9.755, 7.098], [1.744, 2.67, 11.992], [9.519, 5.755, 8.993], [6.605, 8.215, 6.946], [3.15, 3.108, 7.464], [6.627, 10.364, 8.514], [1.504, 2.949, 9.393], [10.481, 7.232, 7.102], [4.599, 1.318, 22.709], [9.585, 6.466, 17.125], [1.096, 8.039, 24.098], [1.094, 9.293, 22.515], [4.411, 2.348, 18.812], [6.345, 5.454, 22.998], [6.546, 2.714, 20.007], [1.099, 6.567, 22.711], [6.345, 4.08, 24.468], [8.092, 9.295, 22.516], [9.846, 5.456, 22.998], [4.598, 2.787, 24.1], [6.404, 7.904, 20.507], [1.081, 3.744, 20.353], [9.912, 1.176, 18.902], [9.949, 5.16, 20.873], [8.096, 6.57, 22.708], [9.744, 2.65, 20.391], [2.859, 5.167, 20.806], [1.099, 4.042, 22.518], [8.063, 0.166, 18.994], [6.277, 10.39, 20.836], [2.85, 6.45, 19.236], [1.071, 9.046, 20.373], [2.801, 1.192, 19.302], [2.848, 1.64, 24.526], [2.846, 4.081, 24.477], [1.195, 2.352, 18.807], [8.128, 3.873, 20.451], [9.841, 1.641, 24.526], [2.848, 6.891, 24.526], [4.515, 7.578, 18.842], [8.106, 5.28, 19.085], [6.258, 6.414, 19.106], [1.099, 5.133, 18.826], [6.346, 9.331, 24.474], [8.097, 1.323, 22.7], [4.596, 6.57, 22.707], [2.83, 2.646, 20.738], [9.844, 0.205, 22.999], [4.619, 3.755, 20.346], [6.345, 6.889, 24.525], [9.846, 6.891, 24.524], [4.602, 9.294, 22.513], [4.593, 4.042, 22.517], [2.846, 0.205, 22.998], [2.773, 10.415, 20.878], [8.894, 2.752, 17.801], [1.095, 1.318, 22.715], [4.597, 8.973, 20.409], [4.598, 8.039, 24.098], [9.905, 10.446, 20.784], [2.846, 9.332, 24.467], [8.096, 2.789, 24.094], [6.088, 0.998, 18.908], [6.276, 5.134, 20.873], [8.096, 4.047, 22.512], [6.351, 1.638, 24.523], [8.095, 8.04, 24.099], [9.844, 4.083, 24.47], [6.348, 0.202, 22.998], [4.63, 5.096, 18.852], [8.867, 0.823, 13.613], [9.918, 6.431, 19.21], [8.1, 9.181, 20.378], [0.864, 6.956, 14.85], [1.096, 2.791, 24.102], [2.906, 4.858, 16.218], [2.847, 5.453, 23.003], [9.841, 9.332, 24.471], [9.837, 7.918, 20.598], [2.807, 7.872, 20.68], [0.528, 0.874, 13.194], [1.158, 7.642, 18.741], [3.599, 4.334, 14.807], [9.82, 0.7, 16.746], [3.733, 0.91, 12.707], [2.308, 7.476, 12.399], [4.414, 10.3, 18.898], [7.301, 10.349, 15.392], [10.2, 8.404, 12.795], [0.646, 5.002, 16.269], [6.072, 4.69, 12.641], [7.826, 3.403, 12.944], [6.484, 3.449, 16.724], [7.644, 8.387, 12.893], [1.154, 8.057, 13.65], [8.436, 8.582, 16.117], [1.1, 10.326, 18.758], [0.228, 9.081, 16.526], [8.204, 7.858, 18.683]]}, "structure_after_r2SCAN": {"cell_angstrom": [10.5, 10.5, 30.0], "elements": "O O O O O O O O O O Si O O Si O Si O Si Si Si O O Si O Si Si O O O O O O O O O Si Si Si Si O O O O Si Si Si Si O O O O O O Si O Si Si Si O Si Si O O O Si O O O O O O O O O Hf O O Hf O O O O Hf Hf O Hf Hf O O O O O O O Hf Hf Hf O O O Hf O O O O Hf O O O O O Hf Hf O O O O Hf O O O Hf Hf O O Hf Hf O O O Hf O Hf O O Hf Hf O Hf O Hf O O O Ca O V O O O O Ca O Ca Ca O Ca O V O O Ca O", "tags": "1111110101100110011011001100011111101000000011001010110101000101010000002122121222221111211211111221122111122212122222112121221122222111112122111111111111111111111", "positions_angstrom": [[3.21, 5.417, 13.43], [5.169, 3.902, 14.861], [10.05, 4.062, 10.936], [0.481, 0.195, 11.204], [1.869, 5.007, 11.115], [7.871, 1.83, 15.399], [4.453, 9.65, 7.236], [1.543, 9.036, 14.458], [8.537, 1.467, 6.787], [8.997, 6.617, 11.365], [2.955, 5.902, 11.885], [7.376, 3.233, 5.474], [0.946, 4.693, 7.476], [3.143, 2.408, 12.657], [5.697, 0.258, 11.128], [6.876, 3.673, 9.397], [5.668, 2.308, 6.999], [5.159, 0.304, 12.657], [1.117, 3.601, 10.826], [7.638, 4.477, 6.515], [7.52, 4.687, 10.489], [6.985, 2.12, 9.863], [7.037, 1.801, 6.259], [3.736, 7.984, 9.294], [9.293, 1.399, 16.134], [10.053, 10.158, 10.067], [4.227, 7.091, 6.888], [0.634, 2.072, 7.067], [2.06, 8.692, 7.369], [5.249, 9.283, 13.242], [4.27, 3.316, 12.076], [5.686, 6.591, 13.313], [6.083, 1.222, 13.643], [10.462, 2.106, 15.311], [6.851, 5.549, 16.477], [10.15, 5.696, 7.499], [8.852, 8.192, 11.813], [1.544, 3.213, 7.805], [5.978, 0.838, 9.646], [6.539, 0.26, 5.882], [0.088, 8.867, 9.201], [5.784, 6.479, 8.864], [7.687, 3.846, 8.013], [4.573, 2.698, 8.125], [5.997, 7.95, 12.624], [4.887, 7.125, 10.03], [0.469, 8.68, 7.619], [9.09, 5.178, 6.374], [5.806, 8.0, 11.0], [5.279, 3.87, 9.039], [6.315, -0.096, 16.452], [10.352, 9.984, 6.844], [4.254, 5.945, 10.941], [7.694, 1.753, 13.718], [9.738, 0.863, 8.974], [8.292, 6.263, 16.424], [5.798, 6.813, 7.257], [9.071, 5.282, 10.46], [4.536, 1.378, 9.081], [9.944, 0.983, 7.373], [3.575, 8.362, 7.706], [8.728, 9.356, 10.713], [6.461, 5.6, 6.428], [2.71, 2.876, 14.253], [6.073, 9.755, 7.098], [1.618, 2.578, 12.016], [9.519, 5.755, 8.993], [6.605, 8.215, 6.946], [3.15, 3.108, 7.464], [6.627, 10.364, 8.514], [1.504, 2.949, 9.393], [10.481, 7.232, 7.102], [4.647, -0.079, 22.04], [9.585, 5.233, 16.424], [1.144, 6.642, 23.43], [1.142, 7.896, 21.847], [4.428, 1.028, 18.103], [6.393, 4.057, 22.33], [6.554, 1.375, 19.386], [1.147, 5.17, 22.042], [6.393, 2.682, 23.8], [8.14, 7.898, 21.847], [9.894, 4.059, 22.33], [4.646, 1.39, 23.432], [6.48, 6.561, 19.755], [1.15, 2.442, 19.713], [9.965, -0.098, 18.495], [9.97, 3.795, 20.183], [8.144, 5.173, 22.04], [9.874, 1.278, 20.005], [2.96, 3.808, 20.017], [1.147, 2.644, 21.85], [8.119, -1.09, 18.434], [6.316, 9.006, 20.191], [2.815, 5.132, 18.378], [1.121, 7.662, 19.74], [2.848, -0.14, 18.687], [2.896, 0.243, 23.858], [2.894, 2.684, 23.808], [1.242, 1.048, 18.214], [8.227, 2.534, 19.677], [9.889, 0.244, 23.857], [2.896, 5.494, 23.858], [4.539, 6.206, 18.179], [8.133, 4.11, 18.442], [6.271, 5.078, 18.373], [1.082, 3.83, 18.172], [6.394, 7.934, 23.805], [8.145, -0.074, 22.032], [4.644, 5.172, 22.038], [2.916, 1.274, 20.112], [9.892, -1.192, 22.331], [4.675, 2.447, 19.687], [6.393, 5.491, 23.857], [9.894, 5.494, 23.856], [4.65, 7.897, 21.845], [4.641, 2.645, 21.849], [2.894, -1.192, 22.33], [2.815, 9.039, 20.222], [8.997, 1.7, 17.734], [1.143, -0.08, 22.047], [4.613, 7.578, 19.733], [4.646, 6.642, 23.43], [9.956, 9.07, 20.167], [2.894, 7.935, 23.799], [8.144, 1.392, 23.426], [6.15, -0.346, 18.336], [6.303, 3.778, 20.195], [8.144, 2.65, 21.844], [6.399, 0.241, 23.855], [8.143, 6.642, 23.431], [9.892, 2.685, 23.801], [6.396, -1.195, 22.329], [4.824, 3.643, 18.03], [8.628, 0.484, 13.393], [9.948, 5.132, 18.552], [8.16, 7.838, 19.739], [0.829, 6.501, 14.355], [1.144, 1.394, 23.434], [2.843, 4.776, 16.204], [2.895, 4.056, 22.335], [9.889, 7.935, 23.802], [9.916, 6.531, 20.041], [2.814, 6.498, 19.943], [0.35, 0.57, 13.318], [1.138, 6.386, 18.032], [3.599, 4.342, 14.737], [9.632, -0.218, 16.291], [3.602, 0.837, 12.77], [2.354, 7.404, 12.134], [4.456, 8.966, 18.284], [7.689, 9.478, 14.97], [10.168, 8.456, 12.738], [0.624, 4.15, 15.372], [6.117, 4.508, 12.668], [7.817, 3.169, 13.072], [5.716, 2.043, 16.265], [7.594, 8.309, 12.824], [1.165, 7.812, 13.396], [8.628, 7.522, 15.521], [1.11, 9.046, 18.159], [0.305, 7.968, 16.244], [8.52, 6.743, 18.019]]}, "run_times": ["melt and quench of 2 cells with the learned potential PET-MAD, 64 runs (163 atoms): 2,409 to 5,309 s each on 4 vCPUs (AMD EPYC, Intel Xeon).", "r²SCAN relaxation, 127 runs (163 atoms): 123 to 1,104 s each on 16 vCPUs (AMD EPYC, Intel Xeon).", "HSE06 single point, 4 runs (163 atoms): 705 to 958 s each on 16 vCPUs (AMD EPYC, Intel Xeon)."]}